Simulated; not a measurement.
{"formula": "Pb2TeO5", "space_group": "C2/c", "property": "electric field gradients and quadrupole couplings", "method": {"name": "r²SCAN", "program": "dft", "known_error": "In our tests on 74 crystals, 83 quadrupole couplings of various elements lay typically 10% from the measured ones, and within 25% four times in five, though small ones can be far off."}, "notes": ["The gradients are for atoms at rest. Vzz is the tensor's principal value of largest size. A coupling is the size of eQVzz/h, for the isotope's tabulated quadrupole moment Q (Stone, IAEA, INDC(NDS)-0833, 2021). A site's number counts its element's sites in the structure's order.", "Spin–orbit coupling is left out, which can move the gradients at and beside Pb and Te. In our tests it moved some heavy elements' by next to nothing, and Bi's in Bi₂Se₃ by over half.", "We haven't compared a gradient at Pb with measurement, so the known error doesn't cover it.", "The remaining notes are on the crystal's structure and ground state.", "The gap in r²SCAN is typically 20 to 30% too narrow, by our tests.", "With spin–orbit coupling a gap in r²SCAN is usually too narrow, so it needn't be nearer the real one than the gap without."], "values": {"sites": {"Pb": {"Vzz_1e21_V_per_m2": 13.5, "asymmetry": 0.13}, "Te": {"Vzz_1e21_V_per_m2": 20.0, "asymmetry": 0.14}, "O1": {"Vzz_1e21_V_per_m2": 13.2, "asymmetry": 0.56, "Vzz_axis": "along c", "isotope": "17O", "quadrupole_coupling_size_MHz": 8.18, "highest_NQR_line_MHz": 2.33}, "O2": {"Vzz_1e21_V_per_m2": 11.6, "asymmetry": 0.24, "Vzz_axis": "towards a neighbouring Te", "isotope": "17O", "quadrupole_coupling_size_MHz": 7.17, "highest_NQR_line_MHz": 2.13}, "O3": {"Vzz_1e21_V_per_m2": 10.9, "asymmetry": 0.46, "Vzz_axis": "towards a neighbouring Te", "isotope": "17O", "quadrupole_coupling_size_MHz": 6.75, "highest_NQR_line_MHz": 1.95}}}, "structure": {"cell": {"a": 13.126, "b": 5.762, "c": 7.564, "beta": 123.87}, "sites": [["Pb", "8f", 0.1587, 0.4906, 0.0026], ["Te", "4a", 0, 0, 0], ["O", "4e", 0, 0.1247, 0.25], ["O", "8f", 0.0553, 0.2978, 0.6282], ["O", "8f", 0.165, 0.1102, 0.1303]], "relaxed_in": "r²SCAN", "starting_structure": "a measured one from the Crystallography Open Database"}, "ground_state": {"method": "r²SCAN", "program": "dft", "energy_above_hull_meV_per_atom": 0, "magnetic_order": "none"}, "notes_on_the_results": {"notes": ["By Löwdin's projections, O1's p orbital along the axis of Vzz holds 1.46 electrons, and the two across it 1.80 each on average; O2's p orbital along the axis of Vzz holds 1.48 electrons, and the two across it 1.77 each on average; O3's p orbital along the axis of Vzz holds 1.48 electrons, and the two across it 1.77 each on average. These counts move charge from anions to cations, so they compare only between sites with like neighbours, and to about 0.03 electron. In our tests such counts followed large changes of a gradient, but not always those of about 10%.", "The remaining notes are on the crystal's structure and ground state.", "The crystal's relaxation began in space group Cc with 16 atoms in the primitive cell, and ended within 0.03 Å of the higher symmetry of space group C2/c."]}, "run_times": {"this_property": ["r²SCAN single point with electric field gradients (16 atoms, 160 k-points): 10 s on 16 vCPUs (AMD EPYC).", "r²SCAN single point (16 atoms, 160 k-points): 14 s on 16 vCPUs (AMD EPYC).", "Together these used 6.4 vCPU-minutes."]}}